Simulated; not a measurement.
{"formula": "Mg4Ni2Sn5", "space_group": "P2/m", "property": "Mössbauer parameters", "of": {"nucleus": "119Sn"}, "method": {"name": "r²SCAN", "program": "dft", "known_error": "In our tests its isomer shifts missed 27 measured ones by 0.12 mm/s on average, and its splittings were typically a quarter off, and too large for tin(II)."}, "notes": ["The parameters are for atoms at rest. Velocities are for the γ ray of 23.87 keV. The splitting has the sign of eQVzz, for the excited level's tabulated quadrupole moment Q of −132 mb (Stone, IAEA, INDC(NDS)-0833, 2021). A site's number counts its element's sites in the structure's order.", "The isomer shift is against CaSnO₃ or SnO₂, from the density at the nucleus by a straight line that is fitted to the measured shifts of 27 sites. How well it ranks similar crystals hasn't been tested.", "Spin–orbit coupling is left out, which can move the gradients at and beside Sn. In our tests it moved some heavy elements' by next to nothing, and Bi's in Bi₂Se₃ by over half.", "Where the asymmetry is near 1, the signs and Vzz's axis say little.", "The remaining notes are on the crystal's structure and ground state.", "r²SCAN puts grey tin, the reference for Sn, about 0.1 eV per atom too far below white tin, the metal (against the real difference in Mehl et al., arXiv:2010.07168). So a metal's formation energy can be about 0.1 eV too high for each Sn atom, as our fit to measured intermetallics also finds, with a wide scatter. That changes its energy above the hull only where elemental Sn is a competing phase."], "values": {"sites": {"Sn1": {"isomer_shift_mm_per_s": 2.51, "quadrupole_splitting_mm_per_s": -1.01, "Vzz_1e21_V_per_m2": 10.8, "asymmetry": 0.92, "Vzz_axis": "at 21° to its shortest bond (to Sn)"}, "Sn2": {"isomer_shift_mm_per_s": 2.34, "quadrupole_splitting_mm_per_s": 1.19, "Vzz_1e21_V_per_m2": -14.4, "asymmetry": 0.03, "Vzz_axis": "along a (towards a neighbouring Ni)"}, "Sn3": {"isomer_shift_mm_per_s": 2.28, "quadrupole_splitting_mm_per_s": 1.25, "Vzz_1e21_V_per_m2": -15.0, "asymmetry": 0.0, "Vzz_axis": "towards a neighbouring Ni"}}, "mean_isomer_shift_mm_per_s": 2.35}, "structure": {"cell": {"a": 7.497, "b": 3.353, "c": 9.109, "beta": 92.2}, "sites": [["Mg", "2m", 0.3056, 0, 0.1532], ["Mg", "2m", 0.313, 0, 0.5657], ["Ni", "2n", 0.4222, 0.5, 0.3644], ["Sn", "1b", 0, 0.5, 0], ["Sn", "2n", 0.0677, 0.5, 0.3432], ["Sn", "2n", 0.364, 0.5, 0.8551]], "relaxed_in": "r²SCAN", "starting_structure": "a calculated one from the Alexandria database"}, "ground_state": {"method": "r²SCAN", "program": "dft", "energy_above_hull_meV_per_atom": 139, "magnetic_order": "none"}, "notes_on_the_results": {"notes": ["By Löwdin's projections, Sn1's valence shell holds 1.65 s and 2.81 p electrons, of which the p orbital along the axis of Vzz holds 0.76 electrons, and the two across it 1.02 each on average; Sn2's valence shell holds 1.66 s and 3.07 p electrons, of which the p orbital along the axis of Vzz holds 1.19 electrons, and the two across it 0.94 each on average; Sn3's valence shell holds 1.66 s and 3.14 p electrons, of which the p orbital along the axis of Vzz holds 1.17 electrons, and the two across it 0.99 each on average. These counts move charge from anions to cations, so they compare only between sites with like neighbours, and to about 0.03 electron. In our tests such counts followed large changes of a gradient, but not always those of about 10%. In a few test crystals an s electron was worth about +3.6 mm/s of shift, and a p electron −0.4."]}, "run_times": {"this_property": ["r²SCAN single point with electric field gradients, 2 runs (11 atoms): 19 s (400 k-points) and 26 s (780 k-points) on 16 vCPUs.", "r²SCAN single point (11 atoms, 400 k-points): 18 s on 16 vCPUs (AMD EPYC).", "Together these used 17 vCPU-minutes."]}}